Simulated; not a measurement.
{"formula": "SrZnCl4", "space_group": "I4_1/a", "property": "electric field gradients and quadrupole couplings", "method": {"name": "r²SCAN+rVV10", "program": "dft", "known_error": "In our tests on 74 crystals, 83 quadrupole couplings of various elements lay typically 10% from the measured ones, and within 25% four times in five, though small ones can be far off."}, "notes": ["The gradients are for atoms at rest. Vzz is the tensor's principal value of largest size. A coupling is the size of eQVzz/h, for the isotope's tabulated quadrupole moment Q (Stone, IAEA, INDC(NDS)-0833, 2021).", "The remaining notes are on the crystal's structure and ground state.", "The gap of a halide in r²SCAN+rVV10 is typically 25 to 35% too narrow, by our tests."], "caution": "The crystal's structure or ground state is in some doubt; see the notes after the results.", "structure": {"origin_choice": 2, "cell": {"a": 6.468, "c": 14.276}, "sites": [["Sr", "4a", 0, 0.25, 0.125], ["Zn", "4b", 0, 0.25, 0.625], ["Cl", "16f", 0.1572, 0.0078, 0.2927]], "relaxed_in": "r²SCAN+rVV10", "starting_structure": "a calculated one from the Materials Project"}, "values": {"sites": {"Sr": {"Vzz_1e21_V_per_m2": -0.38, "asymmetry": 0.0, "isotope": "87Sr", "quadrupole_coupling_size_MHz": 2.81, "highest_NQR_line_MHz": 0.469}, "Zn": {"Vzz_1e21_V_per_m2": 2.38, "asymmetry": 0.0, "isotope": "67Zn", "quadrupole_coupling_size_MHz": 7.02, "highest_NQR_line_MHz": 2.11}, "Cl": {"Vzz_1e21_V_per_m2": 10.8, "asymmetry": 0.48, "Vzz_axis": "towards a neighbouring Zn", "isotope": "35Cl", "quadrupole_coupling_size_MHz": 21.4, "highest_NQR_line_MHz": 11.1}}}, "ground_state": {"method": "r²SCAN+rVV10", "program": "dft", "energy_above_hull_meV_per_atom": 0, "magnetic_order": "none"}, "notes_on_the_results": {"notes": ["By Löwdin's projections, Cl's p orbital along the axis of Vzz holds 1.78 electrons, and the two across it 1.90 each on average. These counts move charge from anions to cations, so they compare only between sites with like neighbours, and to about 0.03 electron. In our tests an imbalance of under 0.2 electron followed the gradient poorly.", "The remaining notes are on the crystal's structure and ground state.", "Only estimates put some other structures of this formula higher, so one may still be lower. They rest partly on a stored DFT result in the DFT code's r²SCAN, shifted by a fit to the scale of the DFT code's r²SCAN+rVV10, and partly on a structure that a learned potential relaxed, and DFT didn't."]}, "run_times": {"this_property": ["r²SCAN+rVV10 single point with electric field gradients (12 atoms, 128 k-points): 20 s on 4 vCPUs (AMD EPYC).", "r²SCAN+rVV10 single point (12 atoms, 128 k-points): 27 s on 4 vCPUs (AMD EPYC).", "Together these used 3.1 vCPU-minutes."]}}